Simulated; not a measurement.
{"formula": "BaSbSe2F", "space_group": "P-1", "property": "Mössbauer parameters", "of": {"nucleus": "121Sb"}, "method": {"name": "r²SCAN+rVV10", "program": "dft", "known_error": "In our tests its isomer shifts missed 16 measured ones by 0.5 mm/s on average, and its quadrupole couplings missed 83 measured ones of various elements, three of them Sb's, by 10% in the median."}, "notes": ["The parameters are for atoms at rest. Velocities are for the γ ray of 37.13 keV. The coupling is eQVzz, for the ground level's tabulated quadrupole moment Q of −543 mb (Stone, IAEA, INDC(NDS)-0833, 2021). A site's number counts its element's sites in the structure's order.", "The isomer shift is against InSb, from the density at the nucleus by a straight line that is fitted to the measured shifts of 16 sites. In our tests that line put InSb itself at +0.47 mm/s, and not at zero. How well it ranks similar crystals hasn't been tested.", "Spin–orbit coupling is left out, which can move the gradients at and beside Sb. In our tests it moved some heavy elements' by next to nothing, and Bi's in Bi₂Se₃ by over half.", "The remaining notes are on the crystal's structure and ground state.", "The gap in r²SCAN+rVV10 is typically 20 to 30% too narrow, by our tests."], "caution": "The crystal's structure or ground state is in some doubt; see the notes after the results.", "values": {"sites": {"Sb1": {"isomer_shift_mm_per_s": -3.88, "quadrupole_coupling_mm_per_s": 11.17, "Vzz_1e21_V_per_m2": -25.5, "asymmetry": 0.34, "Vzz_axis": "at 39° to its shortest bond (to Se)"}, "Sb2": {"isomer_shift_mm_per_s": -3.99, "quadrupole_coupling_mm_per_s": 11.24, "Vzz_1e21_V_per_m2": -25.6, "asymmetry": 0.38, "Vzz_axis": "at 37° to its shortest bond (to Se)"}}, "mean_isomer_shift_mm_per_s": -3.94}, "structure": {"cell": {"a": 6.23, "b": 6.332, "c": 13.815, "alpha": 94.9, "beta": 85.35, "gamma": 90.18}, "sites": [["Ba", "2i", 0.228, 0.0154, 0.1065], ["Ba", "2i", 0.272, 0.4761, 0.8923], ["Sb", "2i", 0.2649, -0.0307, 0.6255], ["Sb", "2i", 0.2303, 0.621, 0.3747], ["Se", "2i", 0.1628, 1.0301, 0.3716], ["Se", "2i", 0.2124, 0.5282, 0.1956], ["Se", "2i", 0.2886, 0.957, 0.8055], ["Se", "2i", 0.3446, 0.3747, 0.6176], ["F", "2i", -0.0003, 0.746, 0.9982], ["F", "2i", 0.4999, 0.2489, 0.0016]], "relaxed_in": "r²SCAN+rVV10", "starting_structure": "a calculated one from the Alexandria database"}, "ground_state": {"method": "r²SCAN+rVV10", "program": "dft", "energy_above_hull_meV_per_atom": 0, "magnetic_order": "none"}, "notes_on_the_results": {"notes": ["By Löwdin's projections, Sb1's valence shell holds 1.80 s and 2.59 p electrons, of which the p orbital along the axis of Vzz holds 1.03 electrons, and the two across it 0.78 each on average; Sb2's valence shell holds 1.80 s and 2.58 p electrons, of which the p orbital along the axis of Vzz holds 1.03 electrons, and the two across it 0.78 each on average. These counts move charge from anions to cations, so they compare only between sites with like neighbours, and to about 0.03 electron. In our tests such counts followed large changes of a gradient, but not always those of about 10%. In a few test crystals an s electron was worth about −19 mm/s of shift, and a p electron +1.", "The remaining notes are on the crystal's structure and ground state.", "The crystal's relaxation moved far from the starting structure."]}, "run_times": {"this_property": ["r²SCAN+rVV10 single point with electric field gradients (20 atoms, 72 k-points): 28 s on 16 vCPUs (AMD EPYC).", "r²SCAN+rVV10 single point (20 atoms, 72 k-points): 39 s on 16 vCPUs (AMD EPYC).", "Together these used 18 vCPU-minutes."]}}